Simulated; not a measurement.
{"formula": "La2CuTe4", "space_group": "P2_1", "property": "orbital make-up of the electronic states", "method": {"name": "r²SCAN+rVV10, with Löwdin's projections of the states", "program": "our DFT code", "known_error": "In our tests on 61 crystals, our DFT code and VASP agreed within 0.05 eV on a centre and 1 point on a share nine times in ten, but another choice of orbitals often changes a share by 10 to 60% of itself, and typically moves a centre by 0.1 eV, or by 0.3 for an early metal's d and 0.7 for a metal's p."}, "notes": ["Our DFT code projects the states on free atoms' orbitals, made orthogonal by Löwdin's method, and our own script averages over energy, so counts and shares are approximate.", "A shell's centre is the mean energy of the middle 80% of its filled states, over all its element's atoms, and its marks are the means around their 10% and 90% points. Its count includes its share of the bonds, so a formally empty shell has one too.", "Energies are from the Fermi level, and states are counted down to −12 eV, or −17 for La 5d, Te 5s and Te 5p. A shell may have gaps between its marks, so its centre is a mean and needn't be a level. Weight in a distant band can pull a mark far out, and the centre too.", "Densities of states are of both spins, and are converged to about 5%, except beside narrow peaks and in dips. Those at the Fermi level are averaged over about 0.1 eV, so beside a steep edge they take in its tail.", "The rest of the states lies in shells that aren't named, such as most elements' outer s, or in no orbital, as between the atoms. Most metals' empty p shells aren't projected on, so their neighbours' counts and shares take in part of that weight.", "The d shell of La is wide enough to take in part of the neighbours' states, so its weight in the filled states and at the Fermi level can be too high.", "The f shell of La is empty in the free atom, so its count is mixed in from other states, and its weight in the filled states and at the Fermi level depends much on the projection.", "These states are calculated without spin–orbit coupling, which would split Te 5p."], "caution": "The crystal's structure or ground state is in some doubt; see the notes after the results.", "structure": {"cell": {"a": 6.422, "b": 8.557, "c": 7.695, "beta": 90.29}, "sites": [["La", "2a", 0.0029, 0, 0.2288], ["La", "2a", 0.4947, 0.8814, 0.7615], ["Cu", "2a", 0.2002, 0.6555, 0.4199], ["Te", "2a", 0.0072, 0.8538, 0.6161], ["Te", "2a", 0.248, 0.6897, 0.0896], ["Te", "2a", 0.2534, 0.1917, 0.9207], ["Te", "2a", 0.4847, 0.5325, 0.6198]], "relaxed_in": "r²SCAN+rVV10", "starting_structure": "a calculated one from the Materials Project"}, "values": {"filled_shells": {"La 5d": {"electrons_per_atom": 2.0, "centre_eV": null, "lower_mark_eV": null, "upper_mark_eV": -1.6}, "La 4f": {"electrons_per_atom": 0.2, "centre_eV": -2.12, "lower_mark_eV": -4.8, "upper_mark_eV": -0.9}, "Cu 3d": {"electrons_per_atom": 9.8, "centre_eV": -3.0, "lower_mark_eV": -4.1, "upper_mark_eV": -1.9}, "Te 5s": {"electrons_per_atom": 1.7, "centre_eV": -11.52, "lower_mark_eV": -12.4, "upper_mark_eV": -9.5}, "Te 5p": {"electrons_per_atom": 4.4, "centre_eV": -3.13, "lower_mark_eV": -5.0, "upper_mark_eV": -1.5}}, "states_at_the_fermi_level_per_eV_per_atom": 0.072, "mean_states_per_eV_per_atom_in_ranges_from_the_fermi_level": {"−1.5 to 0 eV": 0.27, "−0.3 to 0 eV": 0.073, "0 to 0.3 eV": 0.073, "0 to 1.5 eV": 0.61}, "shares_at_the_fermi_level_percent": {"Te 5p": 66, "La 5d": 15, "La 4f": 11, "Te 5s": 2, "Cu 3d": 2, "the rest": 4}, "states_at_the_fermi_level_per_eV_per_atom_of_its_element": {"La 5d": 0.037, "La 4f": 0.027, "Cu 3d": 0.01, "Te 5s": 0.003, "Te 5p": 0.083}}, "ground_state": {"method": "r²SCAN+rVV10", "program": "our DFT code", "energy_above_hull_meV_per_atom": 39, "magnetic_order": "none"}, "notes_on_the_results": {"notes": ["Part of La 5d lies far down, among the s bands, which pull its lower mark down to −10.0 eV, and can pull its centre too, which comes out at −3.66 eV, so neither is given as a value.", "Within 1.5 eV of the Fermi level the density of states, per eV and atom and averaged over about 0.1 eV, is highest (2.63) at the upper end of that range. Within 1.5 eV of the Fermi level it is lowest (0.072) at the Fermi level.", "The remaining notes are on the crystal's structure and ground state.", "Learned potentials relaxed some other structures of this formula and put them higher, and DFT didn't calculate them, so one may still be lower."]}, "run_times": {"this_property": ["Our DFT code, r²SCAN+rVV10 single point with density of states (14 atoms, 120 k-points, 720-point k-mesh for the density of states): 2.8 min on 16 vCPUs (AMD EPYC)."]}}